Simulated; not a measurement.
{"formula": "Sc2HfRh3", "space_group": "Cmmm", "property": "relaxed structure and formation energy", "method": {"name": "r²SCAN", "program": "dft", "known_error": "On alloys and other crystals with few anions or none in our tests, it missed measured formation enthalpies by 0.05 eV per atom and volumes by 1.5% on average. Its competing phases and elements may have used one too. Put on one zero, their energies agreed within 0.13 meV per atom in nine of ten, but about one magnetic run in fifty ended in another state."}, "notes": ["A learned potential took the relaxation's first steps, and DFT finished it. No distortion of lower symmetry was looked for, except any that an order of spins or orbitals brings, so the crystal may be unstable against one.", "The values with spin–orbit coupling rest on a further run, with no atom moved. All the others leave it out.", "The hull is built from a list of measured and predicted phases of these elements, in the same method. Most of those were relaxed by a learned potential and then loosely by DFT, which in a few left the potential's cell as it was.", "In our tests the cohesive energies of 22 transition metals missed by 0.4 eV per atom on average, and a compound carries its elements' errors in proportion.", "The states at the Fermi level are averaged over about 0.1 eV.", "A label such as Rh1 counts that element's sites, in the structure's order.", "The formation energy is relative to hcp Sc (ferromagnetic in r²SCAN, unlike the real metal; the moments lower that metal by about 40 meV per Sc atom), hcp Hf and fcc Rh.", "Our list of phases has no other structure of this formula, so none was compared."], "structure": {"cell": {"a": 4.571, "b": 13.715, "c": 3.225}, "sites": [["Sc", "4i", 0, 0.3316, 0], ["Hf", "2a", 0, 0, 0], ["Rh", "2c", 0.5, 0, 0.5], ["Rh", "4j", 0, 0.1629, 0.5]], "relaxed_in": "r²SCAN", "before_relaxation": {"source": "a calculated one from the Alexandria database", "space_group": "Cmmm", "cell": {"a": 4.537, "b": 13.579, "c": 3.331}, "sites": [["Sc", "4i", 0, 0.3315, 0], ["Hf", "2a", 0, 0, 0], ["Rh", "2c", 0.5, 0, 0.5], ["Rh", "4j", 0, 0.163, 0.5]]}}, "values": {"formation_energy_eV_per_atom": -1.024, "energy_above_hull_meV_per_atom": 8, "cohesive_energy_eV_per_atom": 6.15, "band_gap_eV": 0.0, "states_at_fermi_level_per_eV_per_atom": 0.7, "unenhanced_sommerfeld_coefficient_mJ_per_K2_per_mol_of_atoms": 1.65, "density_g_per_cm3": 9.48, "volume_Å3_per_atom": 16.85, "magnetic_order": "none", "formation_energy_with_spin_orbit_eV_per_atom": -1.025, "band_gap_with_spin_orbit_eV": 0.0, "states_at_fermi_level_with_spin_orbit_per_eV_per_atom": 0.7, "dimensions_of_bonding": 3, "is_polar": false, "nearest_neighbours_Å": {"Hf–Rh": 2.76, "Sc–Rh": 2.8}, "neighbours": {"Sc": "8 Rh (4 at 2.80 and 4 at 2.82 Å), 4 Sc (2 at 3.20 and 2 at 3.22 Å) and 2 Hf at 3.25 Å", "Hf": "8 Rh (4 at 2.76 and 4 at 2.80 Å), 2 Hf at 3.22 Å and 4 Sc at 3.25 Å", "Rh1": "4 Hf at 2.80 Å, 4 Sc at 2.82 Å and 6 Rh (4 at 3.20 and 2 at 3.22 Å)", "Rh2": "2 Hf at 2.76 Å, 6 Sc (4 at 2.80 and 2 at 2.82 Å) and 6 Rh (2 at 3.20, 2 at 3.22 and 2 at 3.31 Å)"}, "lowest_mixture_of_other_formulas": [{"formula": "Sc5HfRh6", "space_group": "Cmmm", "share_of_atoms": 0.8, "formation_energy_eV_per_atom": -1.053, "structure_is_from": "Alexandria"}, {"formula": "HfRh", "space_group": "Cmcm", "share_of_atoms": 0.2, "formation_energy_eV_per_atom": -0.946, "structure_is_by_analogy": true}], "energy_above_that_mixture_meV_per_atom": 8}, "notes_on_the_results": {"notes": ["The relaxed crystal is itself among the listed phases, one from Alexandria.", "No lower state came from starting with parallel or opposed spins."]}, "run_times": {"relaxation_and_ground_state": ["The learned potential PET-MAD, first guess at the structure, which DFT may not use (6 atoms): 10 s on 4 vCPUs (AMD EPYC).", "r²SCAN single point, 12 runs: from 12 s (6 atoms, 320 k-points, light settings) to 34 s (12 atoms, 160 k-points, spin-polarised, light settings) on 4 vCPUs (AMD EPYC), summing to 4.3 min.", "r²SCAN relaxation (6 atoms, 384 k-points, 6 steps): 22 s on 4 vCPUs (AMD EPYC).", "r²SCAN relaxation (6 atoms, 864 k-points, 5 steps): 11 s on 16 vCPUs (AMD EPYC).", "r²SCAN single point with band energies (6 atoms, 432 k-points, bands at 358 k-points): 11 s on 16 vCPUs (AMD EPYC).", "r²SCAN single point with density of states (6 atoms, 243 k-points, 1,944-point k-mesh for the density of states): 14 s on 4 vCPUs (AMD EPYC).", "r²SCAN+SOC single point with density of states (6 atoms, 243 k-points, 1,944-point k-mesh for the density of states): 31 s on 16 vCPUs (AMD EPYC).", "Together these used 34 vCPU-minutes."]}}